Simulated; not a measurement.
{"formula": "Cu2CdSnS4", "space_group": "I-42m", "property": "orbital make-up of the electronic states", "method": {"name": "r²SCAN, with Löwdin's projections of the states", "program": "our DFT code", "known_error": "In our tests on 61 crystals, our DFT code and VASP agreed within 0.05 eV on a centre and 1 point on a share nine times in ten, but another choice of orbitals often changes a share by 10 to 60% of itself, and typically moves a centre by 0.1 eV, or by 0.3 for an early metal's d and 0.7 for a metal's p."}, "notes": ["Our DFT code projects the states on free atoms' orbitals, made orthogonal by Löwdin's method, and our own script averages over energy, so counts and shares are approximate.", "A shell's centre is the mean energy of the middle 80% of its filled states, over all its element's atoms, and its marks are the means around their 10% and 90% points. Its count includes its share of the bonds, so a formally empty shell has one too.", "In our tests against measurement (in arXiv:1505.05245 and arXiv:2007.11150), r²SCAN put the d states of Zn and Cd 1.6 to 3.2 eV too high.", "Energies are from the valence-band top, and states are counted down to −12 eV, or −17 for Cd 4d, Sn 5s, Sn 5p and S 3p. A shell may have gaps between its marks, so its centre is a mean and needn't be a level. Weight in a distant band can pull a mark far out, and the centre too.", "The shares of the highest filled and the lowest empty state are means over any states that are degenerate with them. Those within 0.3 eV can differ, since a flatter band nearby can outweigh that state.", "These states are calculated without spin–orbit coupling, which would split Sn 5p.", "The remaining notes are on the crystal's structure and ground state.", "The ground state's two gaps alone don't show whether spin–orbit coupling has inverted the bands.", "r²SCAN puts Cu's and Ag's filled d levels too high, so such a compound's gap is typically 0.6 to 1.1 eV too narrow, and can close."], "caution": "Some of these results are doubtful; see the notes after them.", "values": {"filled_shells": {"Cu 3d": {"electrons_per_atom": 9.8, "centre_eV": -1.77, "lower_mark_eV": -3.9, "upper_mark_eV": -0.7}, "Cd 4d": {"electrons_per_atom": 10.0, "centre_eV": -8.96, "lower_mark_eV": -9.1, "upper_mark_eV": -8.4}, "Sn 5s": {"electrons_per_atom": 1.2, "centre_eV": -9.16, "lower_mark_eV": -14.6, "upper_mark_eV": -4.7}, "Sn 5p": {"electrons_per_atom": 2.0, "centre_eV": null, "lower_mark_eV": null, "upper_mark_eV": -2.1}, "S 3p": {"electrons_per_atom": 4.9, "centre_eV": -4.0, "lower_mark_eV": -6.3, "upper_mark_eV": -1.1}}, "shares_within_0.3_eV_of_the_valence_band_top_percent": {"Cu 3d": 52, "S 3p": 43, "Sn 5p": 1, "Cd 4d": 1, "the rest": 3}, "shares_within_0.3_eV_of_the_conduction_band_bottom_percent": {"S 3p": 29, "Sn 5s": 17, "Cu 3d": 8, "the rest": 45}, "shares_of_the_highest_filled_state_percent": {"Cu 3d": 48, "S 3p": 47, "Cd 4d": 1, "the rest": 4}, "shares_of_the_lowest_empty_state_percent": {"S 3p": 20, "Sn 5s": 19, "Cu 3d": 3, "the rest": 58}}, "structure": {"cell": {"a": 5.583, "c": 10.879}, "sites": [["Cu", "4d", 0, 0.5, 0.25], ["Cd", "2a", 0, 0, 0], ["Sn", "2b", 0, 0, 0.5], ["S", "8i", 0.2415, 0.2415, 0.3603]], "relaxed_in": "r²SCAN", "starting_structure": "a calculated one from the Materials Project"}, "ground_state": {"method": "r²SCAN", "program": "our DFT code", "energy_above_hull_meV_per_atom": 6, "magnetic_order": "none"}, "notes_on_the_results": {"notes": ["Part of Sn 5p lies far down, among the s bands, which pull its lower mark down to −13.9 eV, and can pull its centre too, which comes out at −6.68 eV, so neither is given as a value.", "At the conduction-band bottom the band is so light that few k-points lie near it, so the shares within 0.3 eV of it may be off by 10 points.", "The rest of the states lies in shells that aren't named, such as most elements' outer s, or in no orbital, as between the atoms. At the conduction-band bottom it is so large that the named shells are a poor description. Most metals' empty p shells aren't projected on, so their neighbours' counts and shares take in part of that weight."]}, "run_times": {"this_property": ["Our DFT code, r²SCAN single point with density of states (8 atoms, 6×6×6 k-mesh, 11×11×11 k-mesh for the density of states): 11 s on 16 vCPUs (AMD EPYC)."]}}